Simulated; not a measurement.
{"formula": "YNi2B2C", "space_group": "I4/mmm", "property": "relaxed structure and ground state", "method": {"name": "HSEsol", "program": "dft", "in_general": "The crystal is relaxed with density functional theory in a plane-wave PAW code, using HSEsol, a hybrid of PBEsol with a quarter of exact exchange at short range, with spin. DFT starts from a learned potential's guess (PET-MAD or PET-OMat) where that lies near the starting structure, and from the starting structure too where the guess goes far. A few collinear magnetic orders are tried wherever a moment survives, and the relaxation keeps the starting symmetry unless such an order lowers it. All this is at 0 K, for perfectly ordered crystals, without zero-point energy, spin–orbit coupling, a Hubbard U or long-range dispersion forces. Here r²SCAN relaxes each crystal first and searches its magnetic orders. HSEsol then relaxes it again on a coarser k-mesh, and its energy is corrected to the usual mesh by the change that r²SCAN shows between the two. In HSE06, where we tested it, that leaves an error of about 2 meV per atom in an insulator, and up to 20 in a metal. Where both functionals give a crystal no moments and a gap of over 0.15 eV, and r²SCAN shows that the coarser mesh displaces its structure, that is corrected in the same way.", "caveats": ["Elemental Ni's magnetic order and energy are in doubt, since its d orbitals have several states. In our tests in HSE06, a ferromagnet of lower symmetry lay 0.05 eV per atom below the cubic one that was compared.", "HSEsol keeps HSE06's screening length, which HSE06's authors chose partly by its agreement with 13 solids' measured band gaps."]}, "notes": ["HSEsol began from r²SCAN's result, and ran on a coarser k-mesh. Its energy is corrected to the usual mesh by the change that r²SCAN shows between the two, which in a metal leaves it uncertain by 5 to 20 meV per atom.", "Elemental Ni's magnetic order and energy are in doubt, since its d orbitals have several states. In our tests in HSE06, a ferromagnet of lower symmetry lay 0.05 eV per atom below the cubic one that was compared."], "structure": {"cell": {"a": 3.519, "c": 10.092}, "sites": [["Y", "2a", 0, 0, 0], ["Ni", "4d", 0, 0.5, 0.25], ["B", "4e", 0, 0, 0.3524], ["C", "2b", 0, 0, 0.5]], "relaxed_in": "HSEsol", "starting_structure": "a calculated one from the Materials Project", "before_relaxation": {"space_group": "I4/mmm", "cell": {"a": 3.549, "c": 10.373}, "sites": [["Y", "2a", 0, 0, 0], ["Ni", "4d", 0, 0.5, 0.25], ["B", "4e", 0, 0, 0.3561], ["C", "2b", 0, 0, 0.5]]}}, "values": {"volume_Å3_per_atom": 10.41, "density_g_per_cm3": 6.38, "formation_energy_eV_per_atom": -0.541, "band_gap_eV": 0.0, "magnetic_order": "none"}, "notes_on_the_results": {"notes": ["Relaxed YNi₂B₂C: space group I4/mmm, 6 atoms in the primitive cell, 10.41 Å³ per atom, 6.38 g/cm³", "Neighbours: Y has 4 C at 2.49 Å, 8 B at 2.90 Å, 8 Ni at 3.08 Å and 4 Y at 3.52 Å [2 more B at 3.56 Å]. Ni has 4 B at 2.04 Å, 4 Ni at 2.49 Å and 4 Y at 3.08 Å [NiB₄ tetrahedron, angles 105 to 119°]. B has 1 C at 1.49 Å and 4 Ni at 2.04 Å. C has 2 B at 1.49 Å (180° apart) and 4 Y at 2.49 Å.", "Formation energy: −0.541 eV per atom, from hcp Y (space group P6_3/mmc, ferromagnetic in the lowest state that our search found in HSEsol, unlike the real metal), ferromagnetic fcc Ni (space group Fm-3m), α-rhombohedral B (space group R-3m) and graphite (space group P6_3/mmc).", "Magnetism: no moments. No lower state with moments came from a search in r²SCAN, or from a start with high spins in HSEsol.", "r²SCAN had relaxed the crystal to 10.74 Å³ per atom.", "Band gap (HSEsol): none, so it is a metal."]}, "run_times": {"this_calculation": ["r²SCAN single point, 13 runs: from 4 s (6 atoms, 243 k-points) to 57 s (6 atoms, 512 k-points, spin-polarised, light settings) on 4 vCPUs, summing to 4.1 min.", "r²SCAN relaxation (6 atoms, 576 k-points, 6 steps): 26 s on 4 vCPUs (Intel Xeon).", "HSEsol single point, 3 runs (6 atoms, 243 k-points): from 19 s to 62 s (spin-polarised) on 16 vCPUs (AMD EPYC), summing to 2.0 min.", "HSEsol relaxation (6 atoms, 243 k-points, 6 steps): 2.0 min on 16 vCPUs (Intel Xeon).", "Together these used 82 vCPU-minutes."]}}